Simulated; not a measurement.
{"formula": "RuZnSn", "space_group": "I4/mmm", "property": "electric field gradients and quadrupole couplings", "method": {"name": "r²SCAN", "program": "dft", "known_error": "In our tests on 74 crystals, none a known magnet or with a U, 83 quadrupole couplings lay typically 10% from the measured ones, but small ones can be far off, and in four salts with nearly degenerate d orbitals Fe's Mössbauer splittings were mostly 1.6 to 3 times too large."}, "notes": ["The gradients are for atoms at rest. Vzz is the tensor's principal value of largest size. A coupling is the size of eQVzz/h, for the isotope's tabulated quadrupole moment Q (Stone, IAEA, INDC(NDS)-0833, 2021).", "Spin–orbit coupling is left out, which can move the gradients at and beside Sn. In our tests it moved some heavy elements' by next to nothing, and Bi's in Bi₂Se₃ by over half.", "The gradients are those of the magnetic state, whose order, uneven filling of the orbitals or slight distortion can give a site a gradient or an asymmetry that the structure's symmetry forbids. Where it makes a site's atoms differ, the largest is given. An NQR line leaves out the hyperfine field of that order, which would split it.", "The remaining notes are on the crystal's structure and ground state.", "The magnetic orders were compared without spin–orbit coupling, which is strong on Ru, and can change which is lowest."], "caution": "Some of these results are doubtful; see the notes after them.", "values": {"sites": {"Ru": {"Vzz_1e21_V_per_m2": -5.39, "asymmetry": 0.0, "isotope": "101Ru", "quadrupole_coupling_size_MHz": 59.9, "highest_NQR_line_MHz": 18.0}, "Zn": {"Vzz_1e21_V_per_m2": 9.94, "asymmetry": 0.52, "Vzz_axis": "at right angles to c", "isotope": "67Zn", "quadrupole_coupling_size_MHz": 29.3, "highest_NQR_line_MHz": 8.4}, "Sn": {"Vzz_1e21_V_per_m2": -3.12, "asymmetry": 0.0}}}, "structure": {"cell": {"a": 3.705, "c": 14.558}, "sites": [["Ru", "4e", 0, 0, 0.1222], ["Zn", "4c", 0, 0.5, 0], ["Sn", "4e", 0, 0, 0.3137]], "relaxed_in": "r²SCAN", "starting_structure": "a calculated one from the Alexandria database"}, "ground_state": {"method": "r²SCAN", "program": "dft", "energy_above_hull_meV_per_atom": 61, "magnetic_order": "antiferromagnetic", "kind_of_order_is_decided_in_this_method": false}, "notes_on_the_results": {"notes": ["At Ru and Sn, a coarser mesh of k-points may change the gradient by up to a quarter, or by 0.04 × 10²¹ V/m² where it is small.", "The remaining notes are on the crystal's structure and ground state.", "The magnetic order is undecided, since the lowest states are too close to rank with confidence. Only some starts reach its moments, and DFT often gives such a metal moments that the real one lacks, so this one's may not be real."]}, "run_times": {"this_property": ["r²SCAN single point with electric field gradients, 2 runs (12 atoms, spin-polarised): 20 s (484 k-points) and 24 s (864 k-points) on 16 vCPUs (AMD EPYC)."]}}